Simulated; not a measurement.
{"formula": "ZnGeAsP", "space_group": "Cc", "property": "point defect", "of": {"defect": "P on As's site"}, "method": {"name": "HSE06 supercell at one k-point, with the atoms held where r²SCAN left them after a search in PBEsol, and corrected for its size", "program": "VASP 6.6.1, with our DFT code for the band gap and the permittivities, and pydefect 0.10.1 for the correction"}, "notes": ["Charges from +2 to −2 were calculated, in a supercell of 48 atoms whose images lie 10.3 Å apart. There, at one mean-value k-point, away from Γ, VASP relaxed 19 defect structures with PBEsol, and then, with r²SCAN, the best at each charge that the defect held. A relaxation stops, often at its first step in the second functional, once it is predicted to gain under 4 meV more in the first or 8 meV in the second, and that gain is counted. One that runs out of steps may have up to 50 meV left. The size correction (after Kumagai and Oba) uses a static permittivity of 13.3 to 13.7 by axis.", "VASP then ran HSE06 on one of the defect's structures and on the perfect cell, with the atoms held. Those are the states that were stable in r²SCAN or might become so, and the hybrid hasn't tested any other charge. The valence-band top is the perfect cell's highest level, moved by r²SCAN's step from its k-point to the true top, and the gap of 1.6 eV is HSE06's by our DFT code.", "An electron that might trap itself beside it wasn't sought. Only the nearest neighbours are listed, so longer bonds may be left out.", "The remaining notes are on the crystal's structure and ground state.", "The gap in r²SCAN is typically 20 to 30% too narrow, by our tests."], "values": {"host_band_gap_eV": 1.61, "stable_charges": [0], "transition_levels": []}, "structure": {"cell": {"a": 7.87, "b": 7.863, "c": 6.72, "beta": 125.5}, "sites": [["Zn", "4a", 0, 0.1345, 0], ["Ge", "4a", 0.0136, 0.3798, 0.5001], ["As", "4a", 0.1341, 0.1245, 0.7501], ["P", "4a", 0.1317, 0.3781, 0.2505]], "relaxed_in": "r²SCAN", "starting_structure": "a calculated one from the Open Quantum Materials Database"}, "ground_state": {"method": "r²SCAN", "program": "our DFT code", "energy_above_hull_meV_per_atom": 3, "magnetic_order": "none"}, "notes_on_the_results": {"notes": ["The defect is neutral at every Fermi level, with no level found in the gap. No positive state was found to be stable in the gap. No negative state was found to be stable in the gap.", "Counting from the valence-band top, the study from r²SCAN's energies, in the same gap, has no level in the gap.", "At a charge of 0, it has 2 Ge at 2.36 Å and 2 Zn at 2.37 Å, where As had 2 Ge at 2.43 Å and 2 Zn at 2.45 Å."], "on_the_method": {"known_error": "This sort of defect wasn't checked systematically, but donors' levels deeper than 0.1 eV were 0.3 eV from measured ones on average, and anion vacancies' 0.5 eV."}}, "run_times": {"this_property": ["Our DFT code, r²SCAN single point (8 atoms, 60 k-points): 8 s on 4 vCPUs (AMD EPYC).", "Our DFT code, HSE06 single point with band energies (8 atoms, 100 k-points, bands at 3 k-points): 98 s on 16 vCPUs (AMD EPYC).", "Our DFT code, r²SCAN single point with band energies (8 atoms, 128 k-points, bands at 4 k-points): 13 s on 4 vCPUs (AMD EPYC).", "Our DFT code, r²SCAN DFPT Γ-point phonons, permittivity and Born charges with their ground state (8 atoms, 128 k-points, 432-point k-mesh for the density and further k-points of its own for the field's response): 1.7 min on 16 vCPUs (AMD EPYC).", "pydefect, finite-size charge corrections, 16 runs: 2 to 4 s each on 4 vCPUs (AMD EPYC), summing to 41 s.", "Its runs, timed or not, include those on the perfect crystal, and the semilocal search for the defect's structures."]}}